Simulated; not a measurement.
{"formula": "AgAuCl6", "space_group": "C2/m", "property": "orbital make-up of the electronic states", "method": {"name": "r²SCAN+rVV10, with Löwdin's projections of the states", "program": "our DFT code", "known_error": "In our tests on 61 crystals, our DFT code and VASP agreed within 0.05 eV on a centre and 1 point on a share nine times in ten, but another choice of orbitals often changes a share by 10 to 60% of itself, and typically moves a centre by 0.1 eV, or by 0.3 for an early metal's d and 0.7 for a metal's p."}, "notes": ["Our DFT code projects the states on free atoms' orbitals, made orthogonal by Löwdin's method, and our own script averages over energy, so counts and shares are approximate.", "A shell's centre is the mean energy of the middle 80% of its filled states, over all its element's atoms, and its marks are the means around their 10% and 90% points. Its count includes its share of the bonds, so a formally empty shell has one too.", "Energies are from the valence-band top, and states are counted down to −12 eV, or −17 for Cl 3p. A shell may have gaps between its marks, so its centre is a mean and needn't be a level. Weight in a distant band can pull a mark far out, and the centre too.", "The shares of the highest filled and the lowest empty state are means over any states that are degenerate with them. Those within 0.3 eV can differ, since a flatter band nearby can outweigh that state.", "The rest of the states lies in shells that aren't named, such as most elements' outer s, or in no orbital, as between the atoms. Most metals' empty p shells aren't projected on, so their neighbours' counts and shares take in part of that weight.", "These states are calculated without spin–orbit coupling, which would split Au 5d.", "The remaining notes are on the crystal's structure and ground state.", "r²SCAN+rVV10 puts Cu's and Ag's filled d levels too high, so such a compound's gap is typically 1 to 2 eV too narrow, and can close."], "caution": "The crystal's structure or ground state is in some doubt; see the notes after the results.", "values": {"filled_shells": {"Ag 4d": {"electrons_per_atom": 9.8, "centre_eV": -2.68, "lower_mark_eV": -4.0, "upper_mark_eV": -1.0}, "Au 5d": {"electrons_per_atom": 9.0, "centre_eV": -4.38, "lower_mark_eV": -6.2, "upper_mark_eV": -1.9}, "Cl 3p": {"electrons_per_atom": 5.3, "centre_eV": -2.75, "lower_mark_eV": -5.8, "upper_mark_eV": -0.9}}, "shares_within_0.3_eV_of_the_valence_band_top_percent": {"Cl 3p": 64, "Ag 4d": 35, "Au 5d": 1, "the rest": 1}, "shares_within_0.3_eV_of_the_conduction_band_bottom_percent": {"Cl 3p": 87, "Ag 4d": 3, "Au 5d": 1, "the rest": 10}, "shares_of_the_highest_filled_state_percent": {"Cl 3p": 65, "Ag 4d": 33, "Au 5d": 1, "the rest": 1}, "shares_of_the_lowest_empty_state_percent": {"Cl 3p": 89, "the rest": 11}}, "structure": {"cell": {"a": 7.27, "b": 8.262, "c": 7.346, "beta": 103.59}, "sites": [["Ag", "2a", 0, 0, 0], ["Au", "2c", 0, 0, 0.5], ["Cl", "4i", 0.3511, 0, -0.034], ["Cl", "8j", 0.0529, 0.1952, 0.2957]], "relaxed_in": "r²SCAN+rVV10", "starting_structure": "a calculated one from the Alexandria database"}, "ground_state": {"method": "r²SCAN+rVV10", "program": "our DFT code", "energy_above_hull_meV_per_atom": 54, "magnetic_order": "none"}, "notes_on_the_results": {"notes": ["The remaining notes are on the crystal's structure and ground state.", "The crystal's relaxation moved far from the starting structure."]}, "run_times": {"this_property": ["Our DFT code, r²SCAN+rVV10 single point with density of states (8 atoms, 144 k-points, 968-point k-mesh for the density of states): 22 s on 16 vCPUs (Intel Xeon)."]}}